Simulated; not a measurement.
{"formula": "Bi3TeSe3", "space_group": "P2_1/m", "property": "Bader charges", "method": {"name": "r²SCAN+rVV10, with Bader's analysis of the density", "program": "our DFT code", "known_error": "In our tests on over 100 crystals, our DFT code's and VASP's mean charges of an element differed by 0.01 e in the median, and by about 0.3 e at most, in perchlorates, where our DFT code's match a calculation with all the electrons."}, "notes": ["Sites are numbered by element in the order of the structure's list, and are given only where an element's atoms differ by 0.05 e or more.", "A Bader charge is not an oxidation state: in a salt it's usually smaller, and in an alloy it also counts how the atoms share the space.", "Our own script averages the atoms' charges, and gives any maximum of the density on a bond between two like atoms of a non-metal or metalloid to those atoms.", "Electrons between the atoms, as in an electride, count as an atom's unless the density has a maximum there.", "The values leave out spin–orbit coupling."], "caution": "The crystal's structure or ground state is in some doubt; see the notes after the results.", "structure": {"cell": {"a": 9.175, "b": 4.136, "c": 11.905, "beta": 90.42}, "sites": [["Bi", "2e", 0.1138, 0.25, 0.1387], ["Bi", "2e", 0.6458, 0.25, 0.1451], ["Bi", "2e", 0.6553, 0.25, 0.6107], ["Te", "2e", 0.6237, 0.25, 0.8776], ["Se", "2e", 0.1238, 0.25, 0.8736], ["Se", "2e", 0.1274, 0.25, 0.375], ["Se", "2e", 0.5868, 0.25, 0.3757]], "relaxed_in": "r²SCAN+rVV10", "starting_structure": "a calculated one from the Alexandria database"}, "values": {"mean_charges_e": {"Bi": 0.92, "Te": -0.55, "Se": -0.74}, "charges_of_unlike_sites_e": {"Bi1": 0.84, "Bi2": 0.82, "Bi3": 1.11, "Se1": -0.75, "Se2": -0.68, "Se3": -0.79}, "mean_basin_volumes_Å3": {"Bi": 26.2, "Te": 34.9, "Se": 36.3}}, "ground_state": {"method": "r²SCAN+rVV10", "program": "our DFT code", "energy_above_hull_meV_per_atom": 116, "magnetic_order": "none"}, "notes_on_the_results": {"notes": ["The remaining notes are on the crystal's structure and ground state.", "Started from a learned potential's guess instead, DFT relaxes the crystal into another form, with space group P2_1/m and 30.58 Å³ per atom, which is 13 meV per atom lower, and which the energy above the hull doesn't count."]}, "run_times": {"this_property": ["Our DFT code, r²SCAN+rVV10 single point with Bader charges (14 atoms, 192 k-points): 28 s on 16 vCPUs (AMD EPYC)."]}}